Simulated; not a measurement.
{"formula": "Sc5Si3", "space_group": "I4/mcm", "property": "relaxed structure and formation energy", "method": {"name": "r²SCAN", "program": "dft", "known_error": "On alloys and other crystals with few anions or none in our tests, it missed measured formation enthalpies by 0.05 eV per atom and volumes by 1.5% on average. Its competing phases and elements may have used any of our builds. Put on one zero, their energies agreed within 0.13 meV per atom in nine of ten, but about one magnetic run in fifty ended in another state."}, "notes": ["A learned potential took the relaxation's first steps, and DFT finished it. No distortion of lower symmetry was looked for, except any that an order of spins or orbitals brings, so the crystal may be unstable against one.", "The hull is built from a list of measured and predicted phases of these elements, in the same method. Most of those were relaxed by a learned potential and then loosely by DFT, which in a few left the potential's cell as it was.", "In our tests the cohesive energies of 22 transition metals missed by 0.4 eV per atom on average, and a compound carries its elements' errors in proportion.", "The states at the Fermi level are averaged over about 0.1 eV.", "A label such as Sc1 counts that element's sites, in the structure's order.", "The formation energy is relative to hcp Sc (ferromagnetic in r²SCAN, unlike the real metal; the moments lower that metal by about 40 meV per Sc atom) and diamond Si."], "caution": "Some of these results are doubtful; see the notes after them.", "structure": {"cell": {"a": 7.074, "c": 12.517}, "sites": [["Sc", "4c", 0, 0, 0], ["Sc", "16l", 0.167, 0.667, 0.146], ["Si", "4a", 0, 0, 0.25], ["Si", "8h", 0.3719, 0.8719, 0]], "relaxed_in": "r²SCAN", "before_relaxation": {"source": "a calculated one from the Alexandria database", "space_group": "I4/mcm", "cell": {"a": 7.068, "c": 12.506}, "sites": [["Sc", "4c", 0, 0, 0], ["Sc", "16l", 0.168, 0.668, 0.1458], ["Si", "4a", 0, 0, 0.25], ["Si", "8h", 0.3719, 0.8719, 0]]}}, "values": {"formation_energy_eV_per_atom": -0.743, "energy_above_hull_meV_per_atom": 66, "cohesive_energy_eV_per_atom": 5.01, "band_gap_eV": 0.0, "states_at_fermi_level_per_eV_per_atom": 0.89, "unenhanced_sommerfeld_coefficient_mJ_per_K2_per_mol_of_atoms": 2.09, "density_g_per_cm3": 3.28, "volume_Å3_per_atom": 19.58, "magnetic_order": "ferromagnetic", "kind_of_order_is_decided_in_this_method": true, "net_moment_μB_per_formula_unit": 1.12, "dimensions_of_bonding": 3, "is_polar": false, "nearest_neighbours_Å": {"Si–Si": 2.56, "Sc–Si": 2.75}, "neighbours": {"Sc1": "6 Si (4 at 2.78 and 2 at 3.13 Å) and 8 Sc at 3.21 Å", "Sc2": "5 Si (1 at 2.75, 2 at 2.79 and 2 at 2.94 Å) and 6 Sc at 3.09 to 3.51 Å", "Si1": "10 Sc (8 at 2.94 and 2 at 3.13 Å)", "Si2": "1 Si at 2.56 Å and 8 Sc (2 at 2.75, 2 at 2.78 and 4 at 2.79 Å)"}, "lowest_mixture_of_other_formulas": [{"formula": "Sc3Si2", "space_group": "P4/mbm", "share_of_atoms": 0.938, "formation_energy_eV_per_atom": -0.768, "structure_is_from": "OQMD"}, {"formula": "Sc", "share_of_atoms": 0.062}], "energy_above_that_mixture_meV_per_atom": -23}, "measured": ["Measured on Sc5Si3 (P63/mcm): band gap 0 eV (metallic, no gap).", "Measured on Sc5Si3 (Mn5Si3 type, P63/mcm): density 3.3 g/cm³.", "Measured on Sc5Si3 (P63/mcm): density 3.299 g/cm³ (X-ray).", "Measured on Sc5Si3 (P63/mcm): formation enthalpy -719.1 kJ/mol (solute-solvent drop calorimetry at 1473 K).", "Measured on Sc5Si3 (P63/mcm): formation enthalpy -719.1 kJ/mol, or -0.9316 eV/atom (solute-solvent drop calorimetry at 1473 K)."], "notes_on_the_results": {"notes": ["The crystal lies 66 meV per atom above another structure of this formula, one from the Materials Project in space group P6_3/mcm. That structure has a formation energy of −0.810 eV per atom and 19.7 Å³ per atom, and is listed with 16 atoms in its primitive cell. On its own mesh of k-points, that structure's gap is zero in r²SCAN.", "DFT often gives a metal weak moments that the real one lacks, so this one's may not be real."]}, "run_times": {"relaxation_and_ground_state": ["The learned potential PET-MAD, first guess at the structure, which DFT may not use (16 atoms): 17 s on 4 vCPUs (AMD EPYC).", "r²SCAN single point, 5 runs (16 atoms): from 11 s (144 k-points, light settings) to 25 s (144 k-points, spin-polarised, light settings) on 4 vCPUs (AMD EPYC), summing to 94 s.", "r²SCAN single point, 5 runs (spin-polarised): from 19 s (16 atoms, 288 k-points) to 27 s (16 atoms, 144 k-points, light settings) on 16 vCPUs (AMD EPYC), summing to 1.9 min.", "r²SCAN relaxation, 2 runs (16 atoms, 147 k-points): 10 s (4 steps) and 20 s (spin-polarised, 6 steps) on 16 vCPUs (AMD EPYC).", "r²SCAN single point with band energies (16 atoms, 288 k-points, bands at 90 k-points, spin-polarised): 20 s on 16 vCPUs (AMD EPYC).", "Together these used 51 vCPU-minutes."]}}